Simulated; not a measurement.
{"formula": "Ti2IrGa", "space_group": "F-43m", "property": "Bader charges", "method": {"name": "r²SCAN, with Bader's analysis of the density", "program": "our DFT code", "known_error": "In our tests on over 100 crystals, our DFT code's and VASP's mean charges of an element differed by 0.01 e in the median, and by about 0.3 e at most, in perchlorates, where our DFT code's match a calculation with all the electrons."}, "notes": ["Sites are numbered by element in the order of the structure's list, and are given only where an element's atoms differ by 0.05 e or more.", "A Bader charge is not an oxidation state: in a salt it's usually smaller, and in an alloy it also counts how the atoms share the space.", "Our own script averages the atoms' charges, and gives any maximum of the density on a bond between two like atoms of a non-metal or metalloid to those atoms.", "Electrons between the atoms, as in an electride, count as an atom's unless the density has a maximum there.", "The values leave out spin–orbit coupling.", "The remaining notes are on the crystal's structure and ground state.", "r²SCAN can give a metal moments that are too large, or that the real one lacks, and can choose the wrong order."], "structure": {"cell": {"a": 6.209}, "sites": [["Ti", "4a", 0, 0, 0], ["Ti", "4c", 0.25, 0.25, 0.25], ["Ir", "4b", 0.5, 0.5, 0.5], ["Ga", "4d", 0.75, 0.75, 0.75]], "relaxed_in": "r²SCAN", "starting_structure": "a calculated one from the Open Quantum Materials Database"}, "values": {"mean_charges_e": {"Ti": 1.14, "Ir": -2.16, "Ga": -0.12}, "charges_of_unlike_sites_e": {"Ti1": 1.06, "Ti2": 1.22}, "mean_basin_volumes_Å3": {"Ti": 10.6, "Ir": 24.2, "Ga": 14.3}}, "ground_state": {"method": "r²SCAN", "program": "our DFT code", "energy_above_hull_meV_per_atom": 38, "magnetic_order": "ferromagnetic"}, "run_times": {"this_property": ["Our DFT code, r²SCAN single point with Bader charges (4 atoms, 15×15×15 k-mesh, spin-polarised): 60 s on 4 vCPUs (Intel Xeon)."]}}